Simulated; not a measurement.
{"material": "amorphous SiO₂/largely crystalline HfO₂ with an oxide layer of 75% Sc and 25% Mo", "family": "dipole layers between amorphous silica and largely crystalline hafnia", "design": {"dopant": "Sc", "codopant": "Mo", "share": 25}, "added_cations_1e14_per_cm2": {"Mo": 1.81, "Sc": 5.44}, "method": "Learned potentials made this structure. NEP89 quenched the two films, and PET-MAD relaxed them, and then, with every mass set to 25 u, melted the middle of the stack at 5000 K, held it at 3200 K for 4.5 ps, cooled it to 1400 K in 9 ps and then to 100 K, and relaxed it. r²SCAN at 500 eV (PAW, Γ point, dipole correction) then relaxed it for up to 12 steps, towards 0.12 eV/Å. Atoms tagged 0 stayed where the potentials put them, and those tagged 2 moved as one body. The undoped stacks' and crystalline oxides' values were calculated beforehand in the DFT code, with the same PAW files. A threshold shift is the vacuum step of a blank, which is the same stack with a layer of HfO₂, less this stack's.", "check_against_measurements": "This method missed its check: for six elements, differences between mean shifts were 0.32 V off, where 0.25 was allowed and predicting no change gives 0.44. That supports a large change's direction, and not its size. The other quantities are unchecked. No measured shift was compared for Mo. Measured with Sc alone, in other stacks: −0.05 V for a whole film of its oxide, with fixed charge taken out (Adachi et al., ECS Transactions 11(4), 157, 2007).", "limits": "There is no silicon channel, gate metal or fixed charge, and the layer was put at the interface by hand. The potentials have no explicit long-range electrostatics. PET-MAD's energies favour large dipoles more than r²SCAN's do, so it probably exaggerates differences between layers. The slab's free faces can set its gap. The melt's height is fixed by an assumed volume for each oxide, which the added thickness mostly repeats.", "note": "This is one small glass. Its step scatters from glass to glass by 0.6 to 1.2 V, depending on the layer, so only the mean of many is a prediction. A state's shares are as the DFT code divides it among the atoms, and another division would give other shares.", "zero_of_the_shifts": "The blank only adds HfO₂ to HfO₂, which should shift nothing, yet its vacuum step lies 0.26 ± 0.05 V from that of the stack with no layer, for an unknown cause. So the zero of these shifts is unsure by about that much, and those from the blank were mostly more negative than the measured ones. This layer's mean shift is negative from the blank and positive from the stack with no layer, so the calculation doesn't show which way it moves a threshold.", "threshold_shift_of_all_cells_V": {"mean": -0.052, "standard_error": 0.078, "cells": 125, "mean_from_the_stack_with_no_layer": 0.204}, "r2SCAN": {"vacuum_step_hafnia_less_silica_eV": -1.984, "slab_gap_eV": 2.799, "highest_filled_state_shares": {"Si": 0.01, "O": 0.95, "Hf": 0.0, "Sc": 0.03, "Mo": 0.0}, "lowest_empty_state_shares": {"Si": 0.0, "O": 0.39, "Hf": 0.03, "Sc": 0.04, "Mo": 0.54}, "threshold_shift_V": 0.475, "largest_force_left_eV_per_angstrom": 0.098, "dopants": {"Mo": {"effective_coordination_number": 3.98, "oxygen_bond_angstrom": 1.772, "share_of_its_oxygens_on_Si": 0.0, "share_of_its_oxygens_on_Hf": 0.5}, "Sc": {"effective_coordination_number": 5.28, "oxygen_bond_angstrom": 2.09, "share_of_its_oxygens_on_Si": 0.32, "share_of_its_oxygens_on_Hf": 0.41}}, "Si_O_Si_bridges": 45, "oxygens_on_one_Si": 6, "O_O_bonds": 0}, "structure_from_the_learned_potentials": {"cell_angstrom": [10.5, 10.5, 30.0], "elements": "Si O O O O O O Si O Si O O Si O Si Si O O O O O O O Si O Si Si Si O Si O O Si O Si O O O Si Si O O O O O O Si Si O O O O O O Si Si O O O O O Si Si O O O O Si O Si O Si O Hf Hf O Hf Hf Hf O O Hf Hf O O Hf Hf O Hf O O O O O O O Hf O Hf Hf O O O Hf O O O O O O Hf O O Hf O O O Hf O O O Hf O O O Hf O Hf O O O O O O O Hf Hf O Hf Hf O O O O O O O O O Sc Sc O Sc O O O Mo O Sc O O Sc O Sc O Mo O", "tags": "00010101010100010110011010101001110000010110100111100011001011001011111012222121222122121121212221111221221122111111122222211221112121211221211111111111111111111111111", "positions_angstrom": [[4.192, 7.309, 6.611], [10.113, 2.678, 7.287], [5.676, 0.878, 5.489], [3.058, 2.005, 12.986], [7.445, 2.252, 6.995], [4.098, 4.461, 12.464], [2.158, 2.069, 6.766], [5.175, 8.113, 12.189], [2.629, 6.923, 6.384], [1.574, 1.42, 12.562], [1.363, 6.406, 8.712], [2.185, 5.83, 11.085], [7.486, 5.762, 8.946], [6.693, 7.176, 8.833], [5.198, 10.013, 6.308], [8.51, 0.268, 10.143], [8.448, 8.192, 6.745], [7.814, 5.195, 10.454], [8.479, 5.909, 13.004], [10.499, 6.681, 6.344], [5.989, 3.708, 5.622], [3.732, 2.872, 10.57], [1.103, 8.295, 10.739], [3.377, 1.341, 7.562], [7.652, 7.993, 14.553], [1.363, 6.176, 7.084], [0.372, 9.374, 11.757], [5.959, 2.256, 6.372], [5.053, 8.963, 13.551], [1.162, 3.162, 7.448], [6.44, 9.789, 7.33], [9.863, 4.078, 12.149], [1.064, 6.719, 10.295], [9.871, 10.381, 10.935], [8.837, 1.728, 7.592], [5.156, 6.067, 6.252], [8.263, 9.516, 9.148], [6.666, 4.734, 7.992], [5.213, 7.354, 9.449], [9.452, 2.835, 13.122], [4.788, 8.552, 5.705], [4.381, 3.693, 17.051], [4.698, 5.997, 10.242], [4.737, 2.256, 7.472], [7.14, 0.313, 11.054], [1.644, 3.34, 9.003], [6.424, 5.077, 6.398], [6.984, 1.343, 12.308], [6.169, 9.751, 18.738], [5.657, 2.29, 12.244], [9.388, 7.104, 18.578], [8.926, 6.031, 8.262], [8.643, 1.626, 9.2], [3.774, 10.405, 6.978], [4.165, 2.867, 12.126], [9.036, 5.347, 11.573], [4.245, 7.67, 8.209], [7.83, 5.786, 5.897], [5.05, 8.521, 10.615], [1.404, 4.589, 6.761], [1.272, 10.264, 18.221], [7.242, 6.715, 13.633], [8.938, 6.659, 6.752], [8.978, 0.225, 6.98], [1.559, 10.307, 12.436], [2.813, 1.052, 9.059], [10.11, 6.244, 10.791], [2.362, 2.3, 9.962], [1.284, 1.965, 11.074], [3.721, 5.746, 11.543], [6.554, 7.277, 12.266], [8.029, 9.513, 7.538], [7.952, 7.128, 20.699], [9.596, 1.567, 24.084], [4.348, 9.401, 22.983], [0.85, 7.962, 24.507], [6.097, 1.566, 24.084], [0.625, 3.133, 19.188], [9.596, 6.817, 24.083], [4.327, 9.758, 20.944], [2.598, 8.284, 22.69], [7.846, 9.404, 22.986], [2.598, 6.813, 24.08], [4.361, 4.318, 20.779], [0.844, 5.521, 24.45], [0.847, 4.15, 22.981], [9.694, 5.93, 20.442], [7.842, 5.523, 24.456], [2.555, 10.355, 20.079], [0.868, 9.533, 20.865], [7.848, 2.716, 24.51], [6.445, 7.153, 18.662], [6.098, 3.036, 22.695], [3.427, 9.259, 18.59], [7.849, 7.965, 24.511], [4.347, 7.962, 24.509], [7.846, 4.153, 22.984], [1.195, 1.477, 20.129], [7.846, 8.56, 19.193], [5.906, 0.347, 20.382], [9.271, 9.822, 18.754], [2.598, 3.034, 22.689], [4.345, 2.712, 24.509], [4.518, 7.656, 18.218], [7.842, 0.274, 24.459], [9.585, 0.314, 22.499], [4.038, 1.251, 19.207], [2.52, 3.984, 18.908], [0.85, 2.712, 24.508], [2.593, 0.309, 22.498], [2.593, 5.734, 20.292], [8.271, 5.531, 16.493], [4.377, 6.864, 20.247], [4.519, 3.229, 19.055], [0.48, 10.303, 15.463], [2.792, 6.488, 18.309], [0.752, 5.078, 16.901], [0.848, 9.4, 22.982], [9.596, 8.288, 22.695], [6.093, 0.313, 22.499], [0.844, 0.271, 24.451], [4.347, 4.151, 22.982], [2.594, 5.559, 22.497], [5.859, 0.825, 16.131], [7.822, 4.504, 20.808], [6.098, 6.814, 24.083], [6.091, 5.562, 22.497], [6.218, 5.935, 20.396], [6.306, 2.215, 19.792], [10.193, 7.442, 15.99], [4.348, 0.271, 24.454], [0.765, 4.329, 20.846], [6.098, 8.287, 22.695], [9.274, 2.098, 19.628], [9.585, 5.563, 22.498], [7.826, 3.35, 19.032], [9.852, 0.282, 20.33], [9.597, 3.038, 22.695], [2.598, 1.564, 24.082], [2.9, 5.146, 16.827], [4.347, 5.52, 24.453], [8.265, 10.245, 15.781], [9.57, 4.577, 18.824], [0.947, 6.802, 20.423], [7.368, 3.078, 17.107], [0.343, 2.0, 13.443], [4.863, 8.72, 16.33], [3.986, 7.01, 12.567], [2.945, 0.912, 16.332], [9.466, 8.987, 14.8], [4.419, 7.107, 14.866], [6.157, 5.882, 14.566], [6.24, 4.786, 16.542], [8.38, 2.132, 12.118], [8.705, 2.987, 14.531], [6.124, 4.633, 18.778], [9.804, 6.135, 17.068], [10.057, 8.724, 12.969], [7.688, 1.64, 15.612], [4.762, 6.186, 16.751], [7.787, 9.908, 20.824], [4.565, 0.075, 17.313], [6.977, 0.668, 13.757], [6.373, 9.672, 15.011], [2.822, 6.057, 15.124], [1.252, 0.688, 16.75], [0.548, 2.283, 17.257]]}, "structure_after_r2SCAN": {"cell_angstrom": [10.5, 10.5, 30.0], "elements": "Si O O O O O O Si O Si O O Si O Si Si O O O O O O O Si O Si Si Si O Si O O Si O Si O O O Si Si O O O O O O Si Si O O O O O O Si Si O O O O O Si Si O O O O Si O Si O Si O Hf Hf O Hf Hf Hf O O Hf Hf O O Hf Hf O Hf O O O O O O O Hf O Hf Hf O O O Hf O O O O O O Hf O O Hf O O O Hf O O O Hf O O O Hf O Hf O O O O O O O Hf Hf O Hf Hf O O O O O O O O O Sc Sc O Sc O O O Mo O Sc O O Sc O Sc O Mo O", "tags": "00010101010100010110011010101001110000010110100111100011001011001011111012222121222122121121212221111221221122111111122222211221112121211221211111111111111111111111111", "positions_angstrom": [[4.192, 7.309, 6.611], [10.113, 2.678, 7.287], [5.676, 0.878, 5.489], [3.142, 2.046, 12.966], [7.445, 2.252, 6.995], [4.116, 4.51, 12.45], [2.158, 2.069, 6.766], [5.283, 8.214, 12.133], [2.629, 6.923, 6.384], [1.652, 1.47, 12.55], [1.363, 6.406, 8.712], [2.23, 5.956, 11.118], [7.486, 5.762, 8.946], [6.693, 7.176, 8.833], [5.198, 10.013, 6.308], [8.545, 0.272, 10.126], [8.448, 8.192, 6.745], [7.863, 5.224, 10.457], [8.563, 5.979, 12.972], [10.499, 6.681, 6.344], [5.989, 3.708, 5.622], [3.782, 2.898, 10.539], [1.195, 8.389, 10.652], [3.377, 1.341, 7.562], [7.798, 8.132, 14.489], [1.363, 6.176, 7.084], [0.454, 9.437, 11.686], [5.959, 2.256, 6.372], [5.178, 9.092, 13.478], [1.162, 3.162, 7.448], [6.44, 9.789, 7.33], [9.998, 4.184, 12.095], [1.11, 6.799, 10.274], [9.934, 10.432, 10.884], [8.837, 1.728, 7.592], [5.156, 6.067, 6.252], [8.263, 9.516, 9.148], [6.666, 4.734, 7.992], [5.213, 7.354, 9.449], [9.565, 2.947, 13.059], [4.788, 8.552, 5.705], [4.564, 3.896, 16.942], [4.734, 6.008, 10.256], [4.737, 2.256, 7.472], [7.212, 0.37, 11.079], [1.644, 3.34, 9.003], [6.424, 5.077, 6.398], [7.085, 1.475, 12.264], [6.423, 10.102, 18.599], [5.737, 2.393, 12.202], [9.568, 7.371, 18.409], [8.926, 6.031, 8.262], [8.643, 1.626, 9.2], [3.774, 10.405, 6.978], [4.226, 2.924, 12.089], [9.11, 5.424, 11.537], [4.245, 7.67, 8.209], [7.83, 5.786, 5.897], [5.07, 8.565, 10.565], [1.404, 4.589, 6.761], [1.501, 10.506, 18.111], [7.369, 6.862, 13.566], [8.938, 6.659, 6.752], [8.978, 0.225, 6.98], [1.63, 10.362, 12.399], [2.813, 1.052, 9.059], [10.146, 6.384, 10.784], [2.403, 2.324, 9.946], [1.344, 2.028, 11.08], [3.763, 5.821, 11.564], [6.69, 7.431, 12.196], [8.029, 9.513, 7.538], [8.161, 7.437, 20.562], [9.813, 1.908, 23.958], [4.565, 9.741, 22.857], [1.066, 8.302, 24.381], [6.314, 1.906, 23.958], [0.821, 3.424, 19.015], [9.813, 7.157, 23.957], [4.548, 10.072, 20.824], [2.815, 8.624, 22.564], [8.063, 9.744, 22.86], [2.814, 7.154, 23.954], [4.571, 4.597, 20.667], [1.061, 5.861, 24.323], [1.064, 4.49, 22.855], [9.887, 6.234, 20.31], [8.059, 5.864, 24.33], [2.772, 10.658, 19.946], [1.086, 9.858, 20.752], [8.065, 3.056, 24.384], [6.608, 7.474, 18.561], [6.314, 3.376, 22.568], [3.649, 9.508, 18.51], [8.065, 8.305, 24.384], [4.563, 8.302, 24.383], [8.062, 4.494, 22.858], [1.402, 1.78, 19.96], [8.049, 8.872, 19.048], [6.123, 0.647, 20.252], [9.506, 10.106, 18.633], [2.814, 3.374, 22.563], [4.562, 3.053, 24.382], [4.665, 7.869, 18.098], [8.059, 0.615, 24.332], [9.802, 0.655, 22.373], [4.268, 1.522, 19.083], [2.736, 4.233, 18.808], [1.066, 3.052, 24.382], [2.809, 0.65, 22.372], [2.771, 5.998, 20.171], [8.43, 5.728, 16.385], [4.558, 7.114, 20.125], [4.741, 3.503, 18.948], [0.655, 10.425, 15.385], [2.94, 6.725, 18.197], [0.935, 5.238, 16.88], [1.064, 9.74, 22.856], [9.813, 8.629, 22.569], [6.309, 0.654, 22.372], [1.061, 0.612, 24.325], [4.564, 4.492, 22.855], [2.81, 5.9, 22.371], [6.048, 1.008, 16.035], [8.022, 4.814, 20.688], [6.314, 7.154, 23.957], [6.308, 5.903, 22.371], [6.425, 6.24, 20.263], [6.512, 2.524, 19.723], [10.417, 7.551, 15.819], [4.564, 0.611, 24.328], [0.962, 4.622, 20.702], [6.315, 8.627, 22.569], [9.476, 2.391, 19.484], [9.802, 5.904, 22.372], [8.016, 3.635, 18.909], [10.064, 0.591, 20.2], [9.814, 3.378, 22.569], [2.814, 1.905, 23.955], [3.058, 5.341, 16.739], [4.564, 5.86, 24.327], [8.424, 10.367, 15.726], [9.735, 4.865, 18.699], [1.138, 7.098, 20.301], [7.51, 3.276, 17.019], [0.424, 2.067, 13.425], [5.03, 8.932, 16.248], [4.126, 7.083, 12.562], [3.13, 1.092, 16.18], [9.628, 9.117, 14.72], [4.527, 7.315, 14.796], [6.267, 6.046, 14.484], [6.394, 4.977, 16.391], [8.472, 2.27, 12.054], [8.828, 3.15, 14.464], [6.325, 4.927, 18.641], [9.971, 6.315, 16.957], [10.15, 8.763, 12.887], [7.868, 1.781, 15.563], [4.92, 6.382, 16.656], [8.006, 10.203, 20.698], [4.752, 0.306, 17.217], [7.132, 0.833, 13.723], [6.536, 9.825, 14.933], [2.937, 6.264, 15.059], [1.442, 0.882, 16.617], [0.763, 2.488, 17.132]]}, "run_times": ["melt and quench of 2 cells with the learned potential PET-MAD, 64 runs (167 atoms): 2,486 to 5,265 s each on 4 vCPUs (AMD EPYC, Intel Xeon).", "r²SCAN relaxation, 127 runs (167 atoms): 100 to 968 s each on 16 vCPUs (AMD EPYC, Intel Xeon).", "HSE06 single point, 4 runs (167 atoms): 435 to 449 s each on 16 vCPUs (AMD EPYC)."]}